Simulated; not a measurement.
{"formula": "Sr2FeGa3", "space_group": "P6_3/mmc", "property": "electric field gradients and quadrupole couplings", "method": {"name": "r²SCAN", "program": "dft", "known_error": "In our tests on 74 crystals, none a known magnet or with a U, 83 quadrupole couplings lay typically 10% from the measured ones, but small ones can be far off, and in four salts with nearly degenerate d orbitals Fe's Mössbauer splittings were mostly 1.6 to 3 times too large."}, "notes": ["The gradients are for atoms at rest. Vzz is the tensor's principal value of largest size. A coupling is the size of eQVzz/h, for the isotope's tabulated quadrupole moment Q (Stone, IAEA, INDC(NDS)-0833, 2021).", "The gradients are those of the magnetic state, whose order, uneven filling of the orbitals or slight distortion can give a site a gradient or an asymmetry that the structure's symmetry forbids. Where it makes a site's atoms differ, the largest is given. An NQR line leaves out the hyperfine field of that order, which would split it.", "The remaining notes are on the crystal's structure and ground state.", "r²SCAN puts the magnetic metals Cr, Fe and Co too low in energy beside many of their compounds, so one that has been made can seem unstable, most of all where that element is among its competing phases.", "r²SCAN can give a metal moments that are too large, or that the real one lacks, and can choose the wrong order."], "caution": "Some of these results are doubtful; see the notes after them.", "values": {"sites": {"Sr": {"Vzz_1e21_V_per_m2": 4.31, "asymmetry": 0.0, "isotope": "87Sr", "quadrupole_coupling_size_MHz": 31.8, "highest_NQR_line_MHz": 5.3}, "Fe": {"Vzz_1e21_V_per_m2": -5.05, "asymmetry": 0.0}, "Ga": {"Vzz_1e21_V_per_m2": -6.98, "asymmetry": 0.31, "Vzz_axis": "along c", "isotope": "69Ga", "quadrupole_coupling_size_MHz": 28.8, "highest_NQR_line_MHz": 14.6}}}, "structure": {"cell": {"a": 6.092, "c": 8.421}, "sites": [["Sr", "4f", "1/3", "2/3", 0.0479], ["Fe", "2a", 0, 0, 0], ["Ga", "6h", 0.8549, 0.7098, 0.25]], "relaxed_in": "r²SCAN", "starting_structure": "a guess, made by putting other elements into a known structure and scaling its cell"}, "ground_state": {"method": "r²SCAN", "program": "dft", "energy_above_hull_meV_per_atom": 192, "magnetic_order": "antiferromagnetic", "kind_of_order_is_decided_in_this_method": false}, "notes_on_the_results": {"notes": ["By Löwdin's projections, Ga's p orbital along the axis of Vzz holds 0.91 electrons, and the two across it 0.70 each on average. These counts move charge from anions to cations, so they compare only between sites with like neighbours, and to about 0.03 electron. In our tests such counts followed large changes of a gradient, but not always those of about 10%.", "At Sr and Fe, a coarser mesh of k-points may change the gradient by up to a quarter, or by 0.04 × 10²¹ V/m² where it is small.", "The remaining notes are on the crystal's structure and ground state.", "The magnetic order is undecided, since the lowest states are too close to rank with confidence."]}, "run_times": {"this_property": ["r²SCAN single point with electric field gradients, 2 runs (12 atoms, spin-polarised): 28 s (384 k-points) and 52 s (968 k-points) on 16 vCPUs (AMD EPYC).", "r²SCAN single point (12 atoms, 384 k-points, spin-polarised): 34 s on 16 vCPUs (AMD EPYC).", "Together these used 30 vCPU-minutes."]}}